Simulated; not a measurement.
{"series": "The Ga–Nb system: Hall coefficients", "what_changes": "the structure, and the share of Nb where the formulas differ", "about": "These values are gathered from the members' own records, and the series may have further members that aren't given here. A pair of members is compared in the methods that have both. The methods disagree on it if two put it in opposite orders, each by more than any stated margin, and it's otherwise too close to tell if one is within that margin. Signs are counted likewise. A percentage is null where the mean size is within the margin. Agreement between methods doesn't show that they're right.", "quantities": [{"quantity": "the mean weak-field Hall coefficient at 295 K, for equal mean free paths, in 1e-10 m³/C", "methods_and_checks": ["Plane-wave PAW DFT, on perfect crystals at zero pressure, some of which may really be disordered, or stable only at another pressure or temperature. The main method is r²SCAN. Every method takes the main one's 0 K lattice. The transport is semiclassical, and the scattering isn't calculated: all states are assumed to have equal paths. The mean is a third of the Hall tensor's trace, and is negative for electrons. Our Hall coefficients missed their lab check, which was fixed beforehand for equal paths. In 15 nonmagnetic compounds at room temperature, two of them silicides and none an aluminide, the main method's differed from the measured ones by a median 59%, with one sign wrong, and 5 of 14 elements' signs were wrong too. For equal times the compounds' differed by 57%, with no sign wrong. With the phonons' own scattering they differed by 39%, with no sign wrong, in the 14 that gave a value. Most of the measurements are of films or were read off figures, and three doubtful ones were left out. Other studies of three of our worst misses, which we looked for only afterwards, differ from those used by up to tenfold and lie nearer to ours, so these figures may overstate our errors up to twofold."], "members": [{"member": "NbGa3 (I4/mmm)", "note": "In r²SCAN its bands' parts of the mean Hall coefficient for equal paths nearly cancel, so unequal scattering could change even its sign.", "r²SCAN": 4.14, "PBEsol": -0.127, "LAK": 7.38, "HSE06": 4.83, "r²SCAN with spin–orbit coupling": -1.08}, {"member": "Nb5Ga13 (Cmmm)", "note": "In HSE06 the program warned of a possible lower state, with a gap or unpaired spins, though true metals can get that warning too. None was searched for. In r²SCAN its ρλ differs 2.2-fold between directions, so a polycrystal's Hall coefficient can lie far from this mean.", "r²SCAN": 7.36, "PBEsol": 7.05, "LAK": 7.66, "HSE06": 7.8, "r²SCAN with spin–orbit coupling": 7.43}, {"member": "Nb5Ga4 (P6_3/mcm)", "note": "In HSE06 the program warned of a possible lower state, with a gap or unpaired spins, though true metals can get that warning too. None was searched for. The mean Hall coefficient's sign depends on the scattering: r²SCAN's for equal paths is the opposite of that for equal times, and so may be wrong. In r²SCAN its bands' parts of the mean Hall coefficient for equal paths nearly cancel, so unequal scattering could change even its sign.", "r²SCAN": 1.02, "PBEsol": 1.24, "LAK": 0.465, "HSE06": 0.901, "r²SCAN with spin–orbit coupling": 1.78}, {"member": "Nb3Ga2 (P4/mbm)", "note": "In HSE06 the program warned of a possible lower state, with a gap or unpaired spins, though true metals can get that warning too. None was searched for. In r²SCAN its ρλ differs 2.2-fold between directions, so a polycrystal's Hall coefficient can lie far from this mean.", "r²SCAN": 2.9, "PBEsol": 2.75, "LAK": 2.99, "HSE06": 2.93, "r²SCAN with spin–orbit coupling": 2.96}, {"member": "Nb5Ga3 (I4/mcm)", "note": "In HSE06 the program warned of a possible lower state, with a gap or unpaired spins, though true metals can get that warning too. None was searched for. For a field along at least one axis, the Hall coefficient's sign depends on the scattering. At 0 K, finer settings move r²SCAN's Hall tensor for equal paths by over 5% of its largest component. In r²SCAN its bands' parts of the mean Hall coefficient for equal paths nearly cancel, so unequal scattering could change even its sign. In r²SCAN its ρλ differs 2.3-fold between directions, so a polycrystal's Hall coefficient can lie far from this mean. In r²SCAN, PBEsol and r²SCAN with spin–orbit coupling the Hall tensor's terms change sharply with energy, which our row of energies may not resolve, so at 295 K it may be 10% off or more.", "r²SCAN": 0.767, "PBEsol": -0.578, "LAK": 1.8, "HSE06": 1.96, "r²SCAN with spin–orbit coupling": 0.767}, {"member": "Nb3Ga (Pm-3n)", "note": "In HSE06 the program warned of a possible lower state, with a gap or unpaired spins, though true metals can get that warning too. None was searched for. Its lattice has imaginary harmonic phonons at 295 K in r²SCAN, of up to 9.9i meV. Whether the real crystal keeps this structure wasn't calculated. In r²SCAN the program warned that its phonons hadn't converged with their meshes. The mean Hall coefficient's sign depends on the scattering: r²SCAN's for equal paths is the opposite of that for equal times, and so may be wrong.", "r²SCAN": -0.947, "PBEsol": -1.03, "LAK": -0.849, "HSE06": -0.673, "r²SCAN with spin–orbit coupling": -0.92}], "agreement": {"margin": 0.05, "all methods": {"on_each_member's_sign": {"agree": 4, "disagree": 2}, "on_each_pair's_order": {"agree": 10, "disagree": 5}}, "PBEsol against r²SCAN": {"on_each_member's_sign": {"agree": 4, "disagree": 2}, "on_each_pair's_order": {"agree": 13, "disagree": 2}, "mean_difference": -0.989, "mean_absolute_difference_as_percent_of_the_mean_size": 37.2, "mean_absolute_difference_in_changes_between_members_as_percent_of_their_mean_size": 49.3}, "LAK against r²SCAN": {"on_each_member's_sign": {"agree": 6, "disagree": 0}, "on_each_pair's_order": {"agree": 14, "disagree": 1}, "mean_difference": 0.701, "mean_absolute_difference_as_percent_of_the_mean_size": 31.0, "mean_absolute_difference_in_changes_between_members_as_percent_of_their_mean_size": 41.1}, "HSE06 against r²SCAN": {"on_each_member's_sign": {"agree": 6, "disagree": 0}, "on_each_pair's_order": {"agree": 14, "disagree": 1}, "mean_difference": 0.418, "mean_absolute_difference_as_percent_of_the_mean_size": 16.0, "mean_absolute_difference_in_changes_between_members_as_percent_of_their_mean_size": 16.3}, "r²SCAN with spin–orbit coupling against r²SCAN": {"on_each_member's_sign": {"agree": 5, "disagree": 1}, "on_each_pair's_order": {"agree": 11, "disagree": 4}, "mean_difference": -0.717, "mean_absolute_difference_as_percent_of_the_mean_size": 35.8, "mean_absolute_difference_in_changes_between_members_as_percent_of_their_mean_size": 56.3}}}, {"quantity": "the mean weak-field Hall coefficient at 295 K, for equal relaxation times, in 1e-10 m³/C", "methods_and_checks": ["Plane-wave PAW DFT, on perfect crystals at zero pressure, some of which may really be disordered, or stable only at another pressure or temperature. The main method is r²SCAN. Every method takes the main one's 0 K lattice. The transport is semiclassical, and the scattering isn't calculated: all states are assumed to have equal times. The mean is a third of the Hall tensor's trace, and is negative for electrons. Our Hall coefficients missed their lab check, which was fixed beforehand for equal paths. In 15 nonmagnetic compounds at room temperature, two of them silicides and none an aluminide, the main method's differed from the measured ones by a median 59%, with one sign wrong, and 5 of 14 elements' signs were wrong too. For equal times the compounds' differed by 57%, with no sign wrong. With the phonons' own scattering they differed by 39%, with no sign wrong, in the 14 that gave a value. Most of the measurements are of films or were read off figures, and three doubtful ones were left out. Other studies of three of our worst misses, which we looked for only afterwards, differ from those used by up to tenfold and lie nearer to ours, so these figures may overstate our errors up to twofold."], "members": [{"member": "NbGa3 (I4/mmm)", "note": "In r²SCAN its bands' parts of the mean Hall coefficient for equal paths nearly cancel, so unequal scattering could change even its sign.", "r²SCAN": 2.02, "PBEsol": -2.69, "LAK": 1.2, "HSE06": -1.99, "r²SCAN with spin–orbit coupling": 2.08}, {"member": "Nb5Ga13 (Cmmm)", "note": "In HSE06 the program warned of a possible lower state, with a gap or unpaired spins, though true metals can get that warning too. None was searched for. In r²SCAN its ρλ differs 2.2-fold between directions, so a polycrystal's Hall coefficient can lie far from this mean.", "r²SCAN": 5.24, "PBEsol": 4.92, "LAK": 5.36, "HSE06": 5.26, "r²SCAN with spin–orbit coupling": 5.18}, {"member": "Nb5Ga4 (P6_3/mcm)", "note": "In HSE06 the program warned of a possible lower state, with a gap or unpaired spins, though true metals can get that warning too. None was searched for. The mean Hall coefficient's sign depends on the scattering: r²SCAN's for equal paths is the opposite of that for equal times, and so may be wrong. In r²SCAN its bands' parts of the mean Hall coefficient for equal paths nearly cancel, so unequal scattering could change even its sign.", "r²SCAN": -1.12, "PBEsol": -2.59, "LAK": -0.746, "HSE06": -0.241, "r²SCAN with spin–orbit coupling": -0.726}, {"member": "Nb3Ga2 (P4/mbm)", "note": "In HSE06 the program warned of a possible lower state, with a gap or unpaired spins, though true metals can get that warning too. None was searched for. In r²SCAN its ρλ differs 2.2-fold between directions, so a polycrystal's Hall coefficient can lie far from this mean.", "r²SCAN": 2.21, "PBEsol": 2.1, "LAK": 2.27, "HSE06": 2.41, "r²SCAN with spin–orbit coupling": 2.21}, {"member": "Nb5Ga3 (I4/mcm)", "note": "In HSE06 the program warned of a possible lower state, with a gap or unpaired spins, though true metals can get that warning too. None was searched for. For a field along at least one axis, the Hall coefficient's sign depends on the scattering. At 0 K, finer settings move r²SCAN's Hall tensor for equal paths by over 5% of its largest component. In r²SCAN its bands' parts of the mean Hall coefficient for equal paths nearly cancel, so unequal scattering could change even its sign. In r²SCAN its ρλ differs 2.3-fold between directions, so a polycrystal's Hall coefficient can lie far from this mean. In r²SCAN, PBEsol and r²SCAN with spin–orbit coupling the Hall tensor's terms change sharply with energy, which our row of energies may not resolve, so at 295 K it may be 10% off or more.", "r²SCAN": 2.46, "PBEsol": 1.68, "LAK": 3.18, "HSE06": 3.09, "r²SCAN with spin–orbit coupling": 2.63}, {"member": "Nb3Ga (Pm-3n)", "note": "In HSE06 the program warned of a possible lower state, with a gap or unpaired spins, though true metals can get that warning too. None was searched for. Its lattice has imaginary harmonic phonons at 295 K in r²SCAN, of up to 9.9i meV. Whether the real crystal keeps this structure wasn't calculated. In r²SCAN the program warned that its phonons hadn't converged with their meshes. The mean Hall coefficient's sign depends on the scattering: r²SCAN's for equal paths is the opposite of that for equal times, and so may be wrong.", "r²SCAN": 0.722, "PBEsol": 0.4, "LAK": 0.943, "HSE06": 0.754, "r²SCAN with spin–orbit coupling": 0.825}], "agreement": {"margin": 0.05, "all methods": {"on_each_member's_sign": {"agree": 5, "disagree": 1}, "on_each_pair's_order": {"agree": 12, "disagree": 3}}, "PBEsol against r²SCAN": {"on_each_member's_sign": {"agree": 5, "disagree": 1}, "on_each_pair's_order": {"agree": 12, "disagree": 3}, "mean_difference": -1.29, "mean_absolute_difference_as_percent_of_the_mean_size": 56.0, "mean_absolute_difference_in_changes_between_members_as_percent_of_their_mean_size": 72.3}, "LAK against r²SCAN": {"on_each_member's_sign": {"agree": 6, "disagree": 0}, "on_each_pair's_order": {"agree": 15, "disagree": 0}, "mean_difference": 0.113, "mean_absolute_difference_as_percent_of_the_mean_size": 16.8, "mean_absolute_difference_in_changes_between_members_as_percent_of_their_mean_size": 23.5}, "HSE06 against r²SCAN": {"on_each_member's_sign": {"agree": 5, "disagree": 1}, "on_each_pair's_order": {"agree": 13, "disagree": 2}, "mean_difference": -0.375, "mean_absolute_difference_as_percent_of_the_mean_size": 41.9, "mean_absolute_difference_in_changes_between_members_as_percent_of_their_mean_size": 71.1}, "r²SCAN with spin–orbit coupling against r²SCAN": {"on_each_member's_sign": {"agree": 6, "disagree": 0}, "on_each_pair's_order": {"agree": 15, "disagree": 0}, "mean_difference": 0.111, "mean_absolute_difference_as_percent_of_the_mean_size": 5.7, "mean_absolute_difference_in_changes_between_members_as_percent_of_their_mean_size": 7.6}}}, {"quantity": "the transverse magnetoresistance at 295 K, in 10 T and for a path of 10 nm, in %", "methods_and_checks": ["Plane-wave PAW DFT, on perfect crystals at zero pressure, some of which may really be disordered, or stable only at another pressure or temperature. The main method is r²SCAN. Every method takes the main one's 0 K lattice. The transport is semiclassical, and the scattering isn't calculated: all states are assumed to have equal paths. It's a mean over three axes at right angles, and has no lab check."], "members": [{"member": "NbGa3 (I4/mmm)", "r²SCAN": 3.3, "PBEsol": 3.3, "LAK": 3.5, "HSE06": 2.7, "r²SCAN with spin–orbit coupling": 2.7}, {"member": "Nb5Ga13 (Cmmm)", "note": "In HSE06 the program warned of a possible lower state, with a gap or unpaired spins, though true metals can get that warning too. None was searched for.", "r²SCAN": 3.7, "PBEsol": 3.9, "LAK": 3.3, "HSE06": 3.9, "r²SCAN with spin–orbit coupling": 3.1}, {"member": "Nb5Ga4 (P6_3/mcm)", "note": "In HSE06 the program warned of a possible lower state, with a gap or unpaired spins, though true metals can get that warning too. None was searched for.", "r²SCAN": 4.8, "PBEsol": 5.2, "LAK": 4.5, "HSE06": 4.4, "r²SCAN with spin–orbit coupling": 5.4}, {"member": "Nb3Ga2 (P4/mbm)", "note": "In HSE06 the program warned of a possible lower state, with a gap or unpaired spins, though true metals can get that warning too. None was searched for.", "r²SCAN": 1.5, "PBEsol": 1.6, "LAK": 1.5, "HSE06": 1.4, "r²SCAN with spin–orbit coupling": 1.7}, {"member": "Nb5Ga3 (I4/mcm)", "note": "In HSE06 the program warned of a possible lower state, with a gap or unpaired spins, though true metals can get that warning too. None was searched for.", "r²SCAN": 3.7, "PBEsol": 4.0, "LAK": 3.5, "HSE06": 3.5, "r²SCAN with spin–orbit coupling": 3.3}, {"member": "Nb3Ga (Pm-3n)", "note": "In HSE06 the program warned of a possible lower state, with a gap or unpaired spins, though true metals can get that warning too. None was searched for. Its lattice has imaginary harmonic phonons at 295 K in r²SCAN, of up to 9.9i meV. Whether the real crystal keeps this structure wasn't calculated. In r²SCAN the program warned that its phonons hadn't converged with their meshes.", "r²SCAN": 3.3, "PBEsol": 3.5, "LAK": 3.1, "HSE06": 3.1, "r²SCAN with spin–orbit coupling": 2.7}], "agreement": {"margin": 0.01, "all methods": {"on_each_member's_sign": {"agree": 6, "disagree": 0}, "on_each_pair's_order": {"agree": 11, "disagree": 3, "too_close_to_tell": 1}}, "PBEsol against r²SCAN": {"on_each_member's_sign": {"agree": 6, "disagree": 0}, "on_each_pair's_order": {"agree": 13, "disagree": 0, "too_close_to_tell": 2}, "mean_difference": 0.2, "mean_absolute_difference_as_percent_of_the_mean_size": 5.9, "mean_absolute_difference_in_changes_between_members_as_percent_of_their_mean_size": 14.4}, "LAK against r²SCAN": {"on_each_member's_sign": {"agree": 6, "disagree": 0}, "on_each_pair's_order": {"agree": 11, "disagree": 1, "too_close_to_tell": 3}, "mean_difference": -0.15, "mean_absolute_difference_as_percent_of_the_mean_size": 6.4, "mean_absolute_difference_in_changes_between_members_as_percent_of_their_mean_size": 21.5}, "HSE06 against r²SCAN": {"on_each_member's_sign": {"agree": 6, "disagree": 0}, "on_each_pair's_order": {"agree": 13, "disagree": 0, "too_close_to_tell": 2}, "mean_difference": -0.217, "mean_absolute_difference_as_percent_of_the_mean_size": 8.4, "mean_absolute_difference_in_changes_between_members_as_percent_of_their_mean_size": 27.1}, "r²SCAN with spin–orbit coupling against r²SCAN": {"on_each_member's_sign": {"agree": 6, "disagree": 0}, "on_each_pair's_order": {"agree": 13, "disagree": 0, "too_close_to_tell": 2}, "mean_difference": -0.233, "mean_absolute_difference_as_percent_of_the_mean_size": 14.8, "mean_absolute_difference_in_changes_between_members_as_percent_of_their_mean_size": 47.5}}}]}